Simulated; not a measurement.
{"formula": "Cr2Mo3O12", "space_group": "Pbcn", "property": "dielectric response", "method": {"name": "r²SCAN+U (U = 1 eV on Cr and 2.7 eV on Mo) finite displacements for the vibrations and the Born charges, by forces and Berry phases, and HSE06 perturbation theory for the electronic permittivity, at 0 K, in its magnetic order", "program": "dft", "known_error": "In our tests of this method on magnetic insulators in which HSE06 gave a value, most of them with a U, the electronic permittivity was typically 5% from the measured one (12 crystals, whose mean errors reached 10%), and the static one typically 7% (15, many measured at room temperature, whose mean errors reached 21%)."}, "notes": ["Perturbation theory here doesn't take r²SCAN with spin, so the electronic permittivity is HSE06's, on the same structure.", "The indices and the reflectance, at normal incidence, hold well below the gap and above the vibrations, and the polarisability is by Clausius and Mossotti's relation. A single permittivity is a mean over directions, and the single index and the reflectance follow from the mean electronic permittivity. The principal indices are listed lowest first, and the birefringence is their spread.", "Tensors have x along a and y in the plane of a and b, and a Born tensor is that of the atom at its site's listed position, with a row for each direction of the field. An element's sites are numbered in the structure's order.", "The listed frequencies are harmonic, at Γ and transverse, with each degenerate set given once. Stability away from Γ wasn't calculated.", "The remaining notes are on the crystal's structure and ground state.", "In our tests on oxides, the gap in r²SCAN with a U missed measured ones by 0.5 eV on average, and was about as often too wide as too narrow.", "r²SCAN+U can choose the wrong magnetic order, or give one to a crystal that really has none."], "caution": "Some of these results are doubtful; see the notes after them.", "values": {"static_permittivity": 6.78, "electronic_permittivity": 3.59, "ionic_permittivity": 3.19, "refractive_index": 1.89, "principal_refractive_indices": [1.869, 1.902, 1.911], "birefringence": 0.042, "reflectance_below_the_gap": 0.095, "electronic_polarisability_Å3_per_formula_unit": 30.2, "static_permittivity_tensor": [[6.38, 0, 0], [0, 7.02, 0], [0, 0, 6.94]], "electronic_permittivity_tensor": [[3.49, 0, 0], [0, 3.65, 0], [0, 0, 3.62]], "born_charges_e": [{"site": "Cr", "mean": 4.59, "tensor": [[4.38, 0, -0.62], [0.01, 4.74, 0.22], [-0.18, -0.62, 4.65]]}, {"site": "Mo1", "mean": 4.47, "tensor": [[3.71, 0, 0.25], [0, 4.92, 0], [-0.04, 0, 4.77]]}, {"site": "Mo2", "mean": 4.6, "tensor": [[4.7, 0.3, 0.94], [0, 4.57, -0.35], [0.08, -0.58, 4.54]]}, {"site": "O1", "mean": -1.8, "tensor": [[-3.38, 1.18, 0.62], [1.19, -1.21, -0.21], [0.49, -0.23, -0.82]]}, {"site": "O2", "mean": -1.96, "tensor": [[-1.19, 0.73, -0.87], [0.97, -1.97, 1.67], [-1.2, 1.7, -2.72]]}, {"site": "O3", "mean": -1.8, "tensor": [[-1.51, 0.98, 0.73], [1.3, -2.35, -1.17], [0.96, -1.15, -1.56]]}, {"site": "O4", "mean": -1.95, "tensor": [[-0.71, 0.44, 0.23], [0.24, -4.08, -1.11], [0.1, -1.22, -1.06]]}, {"site": "O5", "mean": -1.87, "tensor": [[-0.74, 0.2, -0.18], [0.07, -1.0, 1.05], [0.11, 1.05, -3.87]]}, {"site": "O6", "mean": -2.04, "tensor": [[-3.4, -1.42, -1.76], [-1.06, -1.16, -0.6], [-1.34, -0.71, -1.54]]}], "infrared_active_frequencies_cm-1": [69, 75, 79, 84, 100, 109, 120, 128, 132, 143, 147, 151, 169, 170, 192, 195, 198, 202, 207, 223, 224, 241, 246, 257, 261, 264, 271, 272, 276, 285, 288, 289, 297, 300, 306, 308, 311, 319, 330, 331, 332, 335, 340, 364, 375, 378, 379, 383, 387, 402, 407, 412, 422, 430, 441, 451, 820, 829, 831, 833, 835, 844, 847, 850, 862, 866, 870, 965, 970, 973, 973, 990, 1008, 1008], "permittivity_that_each_adds": [0.0, 0.0, 0.0, 0.0, 0.0, 0.0, 0.0, 0.0, 0.0, 0.0, 0.01, 0.01, 0.02, 0.0, 0.0, 0.0, 0.0, 0.01, 0.0, 0.02, 0.01, 0.0, 0.03, 0.06, 0.0, 0.01, 0.01, 0.0, 0.01, 0.0, 0.0, 0.0, 0.01, 0.0, 0.0, 0.0, 0.0, 0.13, 0.22, 0.01, 0.21, 0.1, 0.01, 0.04, 0.34, 0.03, 0.0, 0.17, 0.03, 0.0, 0.12, 0.07, 0.04, 0.02, 0.05, 0.0, 0.32, 0.06, 0.34, 0.06, 0.09, 0.13, 0.04, 0.23, 0.0, 0.03, 0.04, 0.0, 0.0, 0.0, 0.0, 0.01, 0.0, 0.0], "other_optical_frequencies_cm-1": [28, 54, 61, 63, 73, 77, 78, 81, 87, 89, 89, 99, 100, 106, 111, 114, 119, 125, 130, 131, 133, 136, 143, 143, 143, 146, 146, 156, 159, 172, 181, 182, 182, 196, 204, 209, 209, 214, 216, 232, 233, 241, 241, 246, 255, 263, 265, 269, 273, 276, 277, 285, 294, 295, 302, 303, 305, 308, 313, 314, 319, 323, 330, 331, 336, 339, 340, 341, 342, 351, 351, 351, 352, 353, 354, 362, 364, 368, 370, 373, 373, 377, 386, 389, 397, 398, 405, 407, 408, 410, 414, 418, 430, 431, 436, 450, 456, 823, 824, 824, 830, 831, 832, 842, 842, 845, 851, 851, 855, 855, 856, 859, 860, 862, 870, 960, 965, 968, 968, 972, 975, 977, 991, 993, 1000, 1000, 1005], "highest_polar_longitudinal_frequency_cm-1": 1013}, "structure": {"cell": {"a": 12.721, "b": 9.224, "c": 9.3}, "sites": [["Cr", "8d", 0.1192, 0.2501, 0.0367], ["Mo", "4c", 0, 0.5233, 0.25], ["Mo", "8d", 0.1457, 0.1, 0.3779], ["O", "8d", 0.0223, 0.1759, 0.4192], ["O", "8d", 0.0604, 0.3688, 0.8822], ["O", "8d", 0.0969, 0.4112, 0.1719], ["O", "8d", 0.1412, 0.0895, 0.9032], ["O", "8d", 0.1755, 0.1331, 0.1953], ["O", "8d", 0.2411, 0.1771, 0.4917]], "relaxed_in": "r²SCAN+U (U = 1 eV on Cr and 2.7 eV on Mo)", "starting_structure": "a calculated one from the Materials Project"}, "ground_state": {"method": "r²SCAN+U", "program": "dft", "energy_above_hull_meV_per_atom": 0, "magnetic_order": "antiferromagnetic"}, "notes_on_the_results": {"notes": ["Of the 3.19 that the ions add to the mean permittivity, 0.34 comes from the vibration at 831 cm⁻¹ (kinetic energy 81% O and 19% Mo), 0.34 from that at 375 cm⁻¹ (55% O and 39% Cr) and 0.32 from that at 820 cm⁻¹ (81% O and 19% Mo). The lowest vibration that adds 0.1 or more is at 319 cm⁻¹ (68% O and 28% Cr), and adds 0.13. The polar vibrations' mean frequency, weighted by what each adds and taken over inverse squares, is 434 cm⁻¹. That leaves out those under 246 cm⁻¹, which together add only 0.09.", "The lowest optical vibration's kinetic energy is 89% O, and the highest one's 88% O and 12% Mo.", "The lowest vibration at Γ, at 28 cm⁻¹, is too near zero to tell whether the crystal would distort.", "The structure's symmetry forbids piezoelectricity.", "For comparison, the crystal was relaxed again and calculated wholly in PBEsol, with a U of 2.8 eV on Cr and 4.38 eV on Mo. Its volume there is 0.7% larger. Its gap on the k-mesh is then 2.66 eV. That gives a mean electronic permittivity of 4.19 and a static one of 7.21, with the lowest vibration at 32 cm⁻¹. That relaxation, and any run in PBEsol with phonons or Berry phases, count in this record's times, but not in its values."]}, "run_times": {"this_property": ["r²SCAN+U finite-difference Γ-point phonons with their ground state (68 atoms, 3×3×3 k-mesh, spin-polarised): 2.5 h on 16 vCPUs (Intel Xeon 6975P-C).", "r²SCAN+U single point with Berry-phase polarisation, 48 runs (68 atoms, 48 k-points, spin-polarised): 2.1 to 8.1 min each on 16 vCPUs, summing to 2.9 h.", "r²SCAN+U single point with Berry-phase polarisation, 4 runs (68 atoms, 48 k-points, spin-polarised): 9 s each on one H100 GPU, summing to 36 s.", "HSE06 single point (68 atoms, 4 k-points, spin-polarised): 1.8 min on 16 vCPUs (AMD EPYC).", "HSE06 DFPT permittivity and Born charges with their ground state (68 atoms, 4 k-points, further k-points of its own for the field's response, spin-polarised): 15 min on 32 vCPUs (AMD EPYC).", "PBEsol+U single point, 2 runs (68 atoms, spin-polarised): 64 s (8 k-points) and 3.7 min (36 k-points) on 4 vCPUs (Intel Xeon 6975P-C).", "PBEsol+U relaxation (68 atoms, 8 k-points, spin-polarised, 5 steps): 40 s on 16 vCPUs (AMD EPYC).", "PBEsol+U single point with band energies (68 atoms, 36 k-points, bands at 48 k-points, spin-polarised): 6.7 min on 16 vCPUs (AMD EPYC).", "PBEsol+U single point with band energies (68 atoms, 36 k-points, bands at 29 k-points, spin-polarised): 8 s on one H100 GPU.", "PBEsol+U DFPT Γ-point phonons, permittivity and Born charges with their ground state (68 atoms, 3×3×3 k-mesh, further k-points of its own for the field's response, spin-polarised): 49 s on one H100 GPU.", "Together these used 97 vCPU-hours and 94 s of an H100."]}}